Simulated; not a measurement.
{"property": "core-level binding energies and their shifts (XPS)", "surface": "bare Cu(111)", "species": "What this step leaves on the surface.", "step": "Dissociative adsorption, on bare Cu(111): MoO₂Cl₂ dissociates at its bond to Cl", "equation": "MoO₂Cl₂ → MoO₂Cl* + Cl*", "notation": "A star marks what is bound to the surface.", "molecules": ["MoO₂Cl₂, dichlorodioxomolybdenum"], "structure_from": "r²SCAN+rVV10 in our DFT code relaxed it, after a search with a learned potential. In that functional the step's energy is -1.91 eV, where a negative one is downhill. That doesn't show that the step occurs, and the product may have lower forms.", "series": ["Core levels after a step on several surfaces: MoO₂Cl₂ dissociates at its bond to Cl, changing the surface", "Core levels after a step on bare Cu(111): a precursor of Mo dissociates at its bond to Cl, changing the rest of the precursor", "Core levels after a step on bare Cu(111): MoO₂Cl₂ dissociates at its bond to L, changing which ligand L reacts", "Core levels after a step on bare Cu(111): MoO₂Cl₂ loses one Cl after another, the first as it arrives from the gas, changing the number of ligands already lost"], "slab": "The slab was cut from the bulk crystal, with 4 atomic layers. The lowest 2 are held at the bulk's places. Here its cell has 64 Cu, Mo, 2 O and 2 Cl in all, on 0.88 nm², which makes 1.14 of the added species per nm².", "definition": "A binding energy is the energy that takes one electron out of that atom's core shell, with the other electrons relaxed and the nuclei held, as in the main line of an X-ray photoelectron spectrum (XPS). It counts from the Fermi level. For a shift from a gas, the clean face's work function is added. A shift is this line less the other, so that a positive one is a higher binding energy. Its initial-state part is the change in the depth of the shell's Kohn–Sham level without a hole, and its final-state part is the rest, which is negative where the hole is better screened. Satellites, multiplets and vibrations are left out.", "method": "Plane-wave PAW DFT in VASP 6.6.1, in r²SCAN, RPBE and PBEsol, all on that one structure, with a cutoff of 450 eV, real-space projectors, Gaussian smearing of 0.15 eV, a shifted 4×4 mesh, and the Coulomb kernel cut off across the vacuum. The PAW files are Cu, Mo_sv, O and Cl_GW. Each energy is the difference of two self-consistent total energies, with and without the hole (ΔSCF). The hole is spherical and has no spin, and the rest of the core is frozen. The runs have no spin. The electron goes to the Fermi level. Our own classical correction, for a charge and its mirror image with the calculated dipole, takes out the repulsion of the hole's periodic images. Charges are Bader's, from critic2, and count the hole's own. They're only a rough guide to a shift, since a hole makes its atom's basin swell, and the border between two atoms of one element moves easily. So a species' gain of Bader electrons overstates what the hole draws from the slab, most of all where its atom is bonded to the surface. A bond here is a distance within about 0.4 Å of the sum of two covalent radii.", "scale": "The calculation gives only differences, so each functional is made to match one measured line of each element, which no shift depends on: Mo 3d5/2 at 227.9 eV from the Fermi level in molybdenum (as given by the X-Ray Data Booklet); Cl 2p3/2 at 207.39 eV in HCl gas (as given by Beach, 1985); O 1s at 539.9 eV in H2O gas (as given by Ozaki et al., 2016); Cu 2p3/2 at 932.7 eV from the Fermi level in copper (as given by the X-Ray Data Booklet).", "known_errors": "Our lab check was on faces of metals, clean and with atoms or small molecules. r²SCAN missed 19 measured shifts of the substrate's own top atoms by 0.07 eV on average, or 20% of their mean size (RPBE by 0.06 eV and PBEsol by 0.06 eV), and by 0.1 at most, and had the right sign in 15 of the 15 of 0.2 eV or more. It missed 34 binding energies by 0.20 eV on average, or 0.05% (RPBE by 0.26 eV and PBEsol by 0.27 eV), and by 0.7 at most. In a change of those from one species or surface to another it missed by 0.29 eV, or 23% of the changes' mean size. That met our own marks. It had no case like this one, with such a species on this sort of substrate, so these values' errors may be larger. A transition metal's own line in a compound is less sure: r²SCAN missed 6 measured shifts of Ti, Cr, Fe and Co between gases by 0.45 eV on average, or 18% (HSE06 by 0.30 eV). The scale of Mo is set in a metallic crystal, and carries over to other materials less well. On such scales r²SCAN's binding energies of gases were off from measurements by -0.1 to +0.1 eV for Sn, -1.2 to -0.3 eV for Ti, -1.1 to -0.3 eV for Cr, +0.3 to +0.4 eV for Fe and +0.2 to +0.9 eV for Co (at most 0.3%), and no other element was tested. A distance between such a line and another element's has that error too, and shifts between like compounds should be surer. On the molecules by which we chose the PAW files, r²SCAN's shifts differed on average from those of all-electron PySCF, whose whole core relaxes, by 0.17 eV for Mo (3%; 4 molecules; 0.04 eV in the final-state part alone), 0.09 eV for Cl (3%; 7 molecules; 0.03 eV in the final-state part alone), 0.03 eV for O (2%; 8 molecules; 0.05 eV in the final-state part alone) and 0.09 eV for Cu (16%; 3 molecules; 0.10 eV in the final-state part alone). In tests on Al, Cu or Ru, a line moved by 0.02 eV on average and 0.07 at most with the holes twice as far apart, at the same coverage (6 holes, in PBEsol); by 0.01 eV on average and 0.02 at most with a finer k-mesh (6 holes, in PBEsol); by 0.04 eV on average and 0.14 at most with a cutoff of 600 eV and exact projectors (6 holes, in r²SCAN). At the top of a tall species the holes' distance moved one by 0.11 eV. No thicker slab of a metal was tested. No shift of a surface species from a free molecule was checked against measurements, and such a one also has the error of the face's vacuum level. The lines are for this coverage, and include the field of the species in the other cells. In three PBEsol tests outside metals, a quarter of the coverage moved a line by 0.14 to 0.37 eV, or 14 to 27% of the species' change to the vacuum level. A line also depends on its structure: bonds 0.02 Å shorter moved one molecule's Hf 4f by 0.22 eV.", "substrate": {"about": "Its own lines are of a hole in a supercell of 64 atoms of the bulk crystal, at the slab's calculated lattice. The scales' crystals have lattices of their own, so even a pure metal's line can differ a little from the one that sets its scale.", "binding_energy_eV": {"Cu 2p3/2": {"r²SCAN": 932.8, "RPBE": 932.81, "PBEsol": 932.81}}, "clean_face's_work_function_eV": {"r²SCAN": 4.85, "RPBE": 4.61, "PBEsol": 4.92}, "work_function_with_the_species_in_r²SCAN_eV": 5.26}, "lines": [{"line": "Mo 3d5/2", "atom": "Mo1", "which_is": "Mo in ClMoO2, bonded to 2 O and Cl, and to Cu of the surface", "atoms_like_it_with_itself": 1, "bond_lengths_ang": {"O": [1.73, 1.74], "Cl": [2.26], "surface Cu": [2.46]}, "height_over_the_clean_face's_outermost_heavy_atom_ang": 2.2, "binding_energy_eV": {"r²SCAN": 229.56, "RPBE": 229.39, "PBEsol": 229.37}, "shifts": [{"from": "free MoO2Cl2's Mo bonded to 2 O and 2 Cl", "eV": {"r²SCAN": -5.21, "RPBE": -5.16, "PBEsol": -4.85}, "initial-state_part_in_r²SCAN_eV": -1.29, "final-state_part_in_r²SCAN_eV": -3.92}], "in_r²SCAN": {"bader_charge_without_and_with_the_hole_e": [1.91, 1.46], "species'_gain_of_bader_electrons_with_the_hole": 1.19, "correction_for_the_hole's_images_already_included_eV": 0.0}}, {"line": "Cl 2p3/2", "atom": "Cl2", "which_is": "Cl, bonded to 3 Cu of the surface", "atoms_like_it_with_itself": 1, "bond_lengths_ang": {"surface Cu": [2.35, 2.36, 2.36]}, "height_over_the_clean_face's_outermost_heavy_atom_ang": 1.9, "binding_energy_eV": {"r²SCAN": 198.3, "RPBE": 198.37, "PBEsol": 198.38}, "shifts": [{"from": "free MoO2Cl2's Cl bonded to Mo", "eV": {"r²SCAN": -3.39, "RPBE": -3.44, "PBEsol": -3.27}, "initial-state_part_in_r²SCAN_eV": -0.52, "final-state_part_in_r²SCAN_eV": -2.87}], "in_r²SCAN": {"bader_charge_without_and_with_the_hole_e": [-0.53, -0.02], "species'_gain_of_bader_electrons_with_the_hole": 0.58, "correction_for_the_hole's_images_already_included_eV": -0.01}}, {"line": "O 1s", "atom": "O3", "which_is": "O in ClMoO2, bonded to Mo, and to Cu of the surface", "atoms_like_it_with_itself": 2, "bond_lengths_ang": {"Mo": [1.73], "surface Cu": [2.08]}, "height_over_the_clean_face's_outermost_heavy_atom_ang": 2.2, "binding_energy_eV": {"r²SCAN": 530.05, "RPBE": 530.08, "PBEsol": 530.25}, "shifts": [{"from": "free MoO2Cl2's O bonded to Mo", "eV": {"r²SCAN": -3.49, "RPBE": -3.55, "PBEsol": -3.29}, "initial-state_part_in_r²SCAN_eV": -0.4, "final-state_part_in_r²SCAN_eV": -3.09}], "in_r²SCAN": {"bader_charge_without_and_with_the_hole_e": [-0.88, -0.65], "species'_gain_of_bader_electrons_with_the_hole": 0.89, "correction_for_the_hole's_images_already_included_eV": 0.0}}, {"line": "Cl 2p3/2", "atom": "Cl4", "which_is": "Cl in ClMoO2, bonded to Mo", "atoms_like_it_with_itself": 1, "bond_lengths_ang": {"Mo": [2.26]}, "height_over_the_clean_face's_outermost_heavy_atom_ang": 3.7, "binding_energy_eV": {"r²SCAN": 198.48, "RPBE": 198.54, "PBEsol": 198.53}, "shifts": [{"from": "free MoO2Cl2's Cl bonded to Mo", "eV": {"r²SCAN": -3.21, "RPBE": -3.28, "PBEsol": -3.12}, "initial-state_part_in_r²SCAN_eV": -0.77, "final-state_part_in_r²SCAN_eV": -2.44}], "in_r²SCAN": {"bader_charge_without_and_with_the_hole_e": [-0.52, 0.03], "species'_gain_of_bader_electrons_with_the_hole": 0.81, "correction_for_the_hole's_images_already_included_eV": -0.08}}, {"line": "Cu 2p3/2", "atom": "Cu5", "which_is": "surface Cu bonded to 9 Cu, and to O of the species", "atoms_like_it_with_itself": 2, "bond_lengths_ang": {"Cu": "2.49 to 2.61", "species O": [2.08]}, "height_over_the_clean_face's_outermost_heavy_atom_ang": 0.1, "binding_energy_eV": {"r²SCAN": 932.68, "RPBE": 932.68, "PBEsol": 932.69}, "shifts": [{"from": "the substrate's own line", "eV": {"r²SCAN": -0.13, "RPBE": -0.13, "PBEsol": -0.12}, "initial-state_part_in_r²SCAN_eV": -0.03, "final-state_part_in_r²SCAN_eV": -0.1}], "in_r²SCAN": {"bader_charge_without_and_with_the_hole_e": [0.14, 0.64], "correction_for_the_hole's_images_already_included_eV": 0.0}}, {"line": "Cu 2p3/2", "atom": "Cu6", "which_is": "surface Cu bonded to 9 Cu, and to Mo of the species", "atoms_like_it_with_itself": 1, "bond_lengths_ang": {"Cu": "2.45 to 2.62", "species Mo": [2.46]}, "height_over_the_clean_face's_outermost_heavy_atom_ang": 0.0, "binding_energy_eV": {"r²SCAN": 933.01, "RPBE": 933.01, "PBEsol": 933.0}, "shifts": [{"from": "the substrate's own line", "eV": {"r²SCAN": 0.2, "RPBE": 0.2, "PBEsol": 0.19}, "initial-state_part_in_r²SCAN_eV": 0.46, "final-state_part_in_r²SCAN_eV": -0.26}], "in_r²SCAN": {"bader_charge_without_and_with_the_hole_e": [-0.19, 0.3], "correction_for_the_hole's_images_already_included_eV": 0.0}}, {"line": "Cu 2p3/2", "atom": "Cu7", "which_is": "surface Cu bonded to 9 Cu, and to Cl of the species", "atoms_like_it_with_itself": 3, "bond_lengths_ang": {"Cu": "2.47 to 2.61", "species Cl": [2.36]}, "height_over_the_clean_face's_outermost_heavy_atom_ang": 0.1, "binding_energy_eV": {"r²SCAN": 932.57, "RPBE": 932.58, "PBEsol": 932.58}, "shifts": [{"from": "the substrate's own line", "eV": {"r²SCAN": -0.23, "RPBE": -0.23, "PBEsol": -0.23}, "initial-state_part_in_r²SCAN_eV": -0.34, "final-state_part_in_r²SCAN_eV": 0.11}], "in_r²SCAN": {"bader_charge_without_and_with_the_hole_e": [0.14, 0.64], "range_of_the_like_atoms'_initial-state_shifts_from_this_one_eV": [-0.06, 0.02], "correction_for_the_hole's_images_already_included_eV": 0.0}}], "agreement_of_the_functionals": {"shifts_whose_sign_they_agree_on": 7, "shifts_whose_sign_they_disagree_on": 0, "their_mean_span": "0.14 eV, or 6% of the shifts' mean size"}, "clean_face's_top_atoms'_binding_energies_in_r²SCAN_eV": ["Cu bonded to 9 Cu, 0.0 Å deep: 932.48", "Cu bonded to 12 Cu, 2.0 Å deep: 932.77"], "structure": {"about": "In Å, with z along the outward normal. The atoms with lines are numbered, and the rest of the species and the slab's nearest atoms follow.", "cell_ang": [[10.07, 0.0, 0.0], [-5.035, 8.721, 0.0], [0.0, 0.0, 20.0]], "atoms": ["Mo1 0.00 0.00 0.00", "Cl2 3.42 -2.39 -0.29", "O3 -1.57 0.74 0.01", "Cl4 1.47 0.82 1.51", "Cu5 -1.66 0.57 -2.07", "Cu6 0.93 0.57 -2.21", "Cu7 4.71 -1.63 -2.11", "O -0.17 -1.73 -0.02", "Cu -0.37 -1.70 -2.07", "Cu 3.41 -3.88 -2.11", "Cu 2.14 -1.62 -2.12", "Cu 2.15 1.25 -4.22", "Cu 7.18 -1.66 -2.19", "Cu 2.15 2.71 -2.15", "Cu -0.38 1.25 -4.21", "Cu 0.90 -0.94 -4.17", "Cu 5.91 0.54 -2.18", "Cu 5.91 -0.93 -4.18", "Cu -2.91 2.72 -2.18", "Cu 3.41 0.57 -2.18", "Cu -0.35 2.72 -2.17", "Cu -2.87 1.24 -4.18", "Cu 4.66 -3.10 -4.18", "Cu 3.41 -0.93 -4.18", "Cu 5.96 -3.85 -2.18", "Cu -1.60 -0.91 -4.16", "Cu -4.16 4.85 -2.19", "Cu 8.43 -3.86 -2.17", "Cu 0.89 3.43 -4.20", "Cu 4.67 1.25 -4.21", "Cu 7.19 -3.10 -4.20", "Cu -1.62 3.45 -4.17"]}, "run_times": ["the ground state of a slab in VASP, in PBEsol and then RPBE and then r²SCAN (69 atoms): 1,573 s on 16 vCPUs (Intel Xeon).", "a core hole of a slab in VASP, in PBEsol and then RPBE and then r²SCAN, 7 runs (69 atoms): 1,574 to 3,255 s each on 16 vCPUs (AMD EPYC)."]}